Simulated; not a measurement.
{"series": "Pairs of P on a site of Te with a defect on a site of Te in zinc-blende CdTe, at the charge +2", "what_changes": "the partner", "about": "These values are gathered from the members' own records, and the series may have further members that aren't given here. A pair of members is compared in the methods that have both. The methods disagree on it if two put it in opposite orders, each by more than any stated margin, and it's otherwise too close to tell if one is within that margin. Signs are counted likewise. A percentage is null where the mean size is within the margin. Agreement between methods doesn't show that they're right.", "quantities": [{"quantity": "the relaxation volume with the Fermi level tied to the conduction band's edge, in Å³", "methods_and_checks": ["Plane-wave PAW DFT, from supercells' stresses, with each method on its own lattice. Against measurements, and as a share of their mean size, HSE06 missed the volumes of 12 dopants in Si, Ge, GaAs and diamond by 20% on average, the pressure shifts of 16 levels in Si, Ge, GaAs and InP by 19%, and the traceless dipoles of 6 defects in Si and diamond by 26%, with every clear sign right. Most of those levels' shifts are largely the band's own. No other host was checked, and so no oxide or nitride."], "members": [{"member": "As on a site of Te", "HSE06": 55.8, "DD-r²SCAN": 51.0, "r²SCAN": 48.6}, {"member": "P on a site of Te", "HSE06": 52.7, "DD-r²SCAN": 48.2, "r²SCAN": 45.8}], "agreement": {"margin": 0.7, "all methods": {"on_each_member's_sign": {"agree": 2, "disagree": 0}, "on_each_pair's_order": {"agree": 1, "disagree": 0}}, "DD-r²SCAN against HSE06": {"on_each_member's_sign": {"agree": 2, "disagree": 0}, "on_each_pair's_order": {"agree": 1, "disagree": 0}, "mean_difference": -4.65, "mean_absolute_difference_as_percent_of_the_mean_size": 8.6, "mean_absolute_difference_in_changes_between_members_as_percent_of_their_mean_size": 9.7}, "r²SCAN against HSE06": {"on_each_member's_sign": {"agree": 2, "disagree": 0}, "on_each_pair's_order": {"agree": 1, "disagree": 0}, "mean_difference": -7.05, "mean_absolute_difference_as_percent_of_the_mean_size": 13.0, "mean_absolute_difference_in_changes_between_members_as_percent_of_their_mean_size": 9.7}}}]}